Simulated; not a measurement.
{"formula": "CaCuAu", "space_group": "P-6m2", "property": "orbital make-up of the electronic states", "method": {"name": "r²SCAN, with Löwdin's projections of the states", "program": "our DFT code", "known_error": "In our tests on 61 crystals, our DFT code and VASP agreed within 0.05 eV on a centre and 1 point on a share nine times in ten, but another choice of orbitals often changes a share by 10 to 60% of itself, and typically moves a centre by 0.1 eV, or by 0.3 for an early metal's d and 0.7 for a metal's p."}, "notes": ["Our DFT code projects the states on free atoms' orbitals, made orthogonal by Löwdin's method, and our own script averages over energy, so counts and shares are approximate.", "A shell's centre is the mean energy of the middle 80% of its filled states, over all its element's atoms, and its marks are the means around their 10% and 90% points. Its count includes its share of the bonds, so a formally empty shell has one too.", "Energies are from the Fermi level, and states are counted down to −12 eV. A shell may have gaps between its marks, so its centre is a mean and needn't be a level. Weight in a distant band can pull a mark far out, and the centre too.", "Densities of states are of both spins, and are converged to about 5%, except beside narrow peaks and in dips. Those at the Fermi level are averaged over about 0.1 eV, so beside a steep edge they take in its tail.", "The empty d shell of Ca is projected on for the shares, and not for the counts.", "The d shell of Ca is wide enough to take in part of the neighbours' states, so its weight at the Fermi level can be too high.", "These states are calculated without spin–orbit coupling, which would split Au 5d."], "caution": "Some of these results are doubtful; see the notes after them.", "structure": {"cell": {"a": 4.395, "c": 3.763}, "sites": [["Ca", "1a", 0, 0, 0], ["Cu", "1d", "1/3", "2/3", 0.5], ["Au", "1f", "2/3", "1/3", 0.5]], "relaxed_in": "r²SCAN", "starting_structure": "a calculated one from the Alexandria database"}, "values": {"filled_shells": {"Cu 3d": {"electrons_per_atom": 9.9, "centre_eV": -2.66, "lower_mark_eV": -4.0, "upper_mark_eV": -2.2}, "Au 5d": {"electrons_per_atom": 9.8, "centre_eV": -4.97, "lower_mark_eV": -5.6, "upper_mark_eV": -3.4}}, "states_at_the_fermi_level_per_eV_per_atom": 0.35, "mean_states_per_eV_per_atom_in_ranges_from_the_fermi_level": {"−1.5 to 0 eV": 0.32, "−0.3 to 0 eV": 0.31, "0 to 0.3 eV": 0.42, "0 to 1.5 eV": 0.53}, "shares_at_the_fermi_level_percent": {"Ca 3d": 27, "Cu 3d": 6, "Au 5d": 5, "the rest": 62}, "states_at_the_fermi_level_per_eV_per_atom_of_its_element": {"Ca 3d": 0.28, "Cu 3d": 0.067, "Au 5d": 0.048}}, "ground_state": {"method": "r²SCAN", "program": "our DFT code", "energy_above_hull_meV_per_atom": 83, "magnetic_order": "none"}, "notes_on_the_results": {"notes": ["Within 1.5 eV of the Fermi level the density of states, per eV and atom and averaged over about 0.1 eV, is highest (0.61) at +1.30 eV. Within 1.5 eV of the Fermi level it is lowest (0.27) at −0.30 eV.", "The rest of the states lies in shells that aren't named, such as most elements' outer s, or in no orbital, as between the atoms. At the Fermi level it is so large that the named shells are a poor description. Most metals' empty p shells aren't projected on, so their neighbours' counts and shares take in part of that weight."]}, "run_times": {"this_property": ["Our DFT code, r²SCAN single point with density of states, 2 runs (3 atoms, 810 k-points, 5,202-point k-mesh for the density of states): 51 s each on 4 vCPUs (Intel Xeon).", "Of these, the runs added for the analysis of the shells (methods run: r²SCAN) used 3.4 vCPU-minutes.", "Of these, the runs added for the analysis of the Fermi level (methods run: r²SCAN) used 3.4 vCPU-minutes.", "A calculation may also rest on runs that weren't added for it."]}}